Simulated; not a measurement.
{"formula": "NiRhSn2", "space_group": "P-3m1", "property": "Bader charges", "method": {"name": "r²SCAN, with Bader's analysis of the density", "program": "our DFT code", "known_error": "In our tests on over 100 crystals, our DFT code's and VASP's mean charges of an element differed by 0.01 e in the median, and by about 0.3 e at most, in perchlorates, where our DFT code's match a calculation with all the electrons."}, "notes": ["A Bader charge is not an oxidation state: in a salt it's usually smaller, and in an alloy it also counts how the atoms share the space.", "Our own script averages the atoms' charges, and gives any maximum of the density on a bond between two like atoms of a non-metal or metalloid to those atoms.", "Electrons between the atoms, as in an electride, count as an atom's unless the density has a maximum there.", "The values leave out spin–orbit coupling."], "values": {"mean_charges_e": {"Ni": -0.37, "Rh": -0.76, "Sn": 0.56}, "mean_basin_volumes_Å3": {"Ni": 14.1, "Rh": 19.4, "Sn": 19.4}}, "structure": {"cell": {"a": 3.946, "c": 5.361}, "sites": [["Ni", "1a", 0, 0, 0], ["Rh", "1b", 0, 0, 0.5], ["Sn", "2d", "1/3", "2/3", 0.239]], "relaxed_in": "r²SCAN", "starting_structure": "a calculated one, made by putting other elements into a structure from the Materials Project or the Crystallography Open Database and relaxing it with the learned potential PET-OMat"}, "ground_state": {"method": "r²SCAN", "program": "our DFT code", "energy_above_hull_meV_per_atom": 22, "magnetic_order": "none"}, "run_times": {"this_property": ["Our DFT code, r²SCAN single point with Bader charges (4 atoms, 3,757 k-points): 33 s on 4 vCPUs (AMD EPYC)."]}}